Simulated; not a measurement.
{"formula": "C11H13BrO3", "space_group": "C2", "property": "band gap", "method": {"name": "HSE06, without phonons or spin–orbit coupling, but for the values that name the coupling", "program": "dft", "known_error": "In our tests on crystals of molecules or rare-gas atoms, HSE06's gap was 2 to 4.6 eV narrower than our G₀W₀'s and 3.8 narrower than one measured band gap, though 0.3 above one edge of absorption."}, "notes": ["Coordinates of k are in the reciprocal axes of the conventional cell."], "structure": {"cell": {"a": 18.807, "b": 5.627, "c": 12.16, "beta": 122.1}, "sites": [["C", "4c", 0.064, 0.0006, 0.4136], ["C", "4c", 0.0796, 0.3658, 0.17], ["C", "4c", 0.0928, 0.7435, 0.4287], ["C", "4c", 0.1032, 0.67, 0.3189], ["C", "4c", 0.1227, 0.612, 0.811], ["C", "4c", 0.1341, 0.5723, 0.7087], ["C", "4c", 0.1479, 0.8282, 0.8757], ["C", "4c", 0.1711, 0.7442, 0.6722], ["C", "4c", 0.1784, 0.7031, 0.5558], ["C", "4c", 0.1867, 0, 0.8438], ["C", "4c", 0.1983, 0.9563, 0.7417], ["H", "4c", 0.0039, 0.0266, 0.3227], ["H", "4c", 0.0381, 0.213, 0.1304], ["H", "4c", 0.0475, 0.6229, 0.4296], ["H", "4c", 0.0665, 0.4951, 0.095], ["H", "4c", 0.0565, 0.0498, 0.4936], ["H", "4c", 0.0932, 0.4789, 0.8381], ["H", "4c", 0.11, 0.1206, 0.4153], ["H", "4c", 0.1143, 0.4049, 0.6566], ["H", "4c", 0.1449, 0.3094, 0.2177], ["H", "4c", 0.2073, 0.1657, 0.8969], ["H", "4c", 0.2234, 0.8303, 0.5577], ["H", "4c", 0.2285, 0.0905, 0.716], ["H", "4c", 0.2599, 0.4373, 0.6167], ["O", "4c", 0.0644, 0.4669, 0.2645], ["O", "4c", 0.1436, 0.78, 0.2836], ["O", "4c", 0.2016, 0.4665, 0.5487], ["Br", "4c", 0.1281, 0.8903, 0.0112]], "relaxed_in": "r²SCAN+rVV10", "starting_structure": "a measured one from the Crystallography Open Database"}, "values": {"band_gap_eV": 5.06, "gap_type": "direct", "valence_top_at": "zone-boundary point k = (0, 0, 0.5)", "conduction_bottom_at": "zone-boundary point k = (0, 0, 0.5)", "least_direct_gap_eV": 5.06, "band_gap_with_spin_orbit_eV": 5.05}, "ground_state": {"method": "r²SCAN+rVV10", "program": "dft", "energy_above_hull_meV_per_atom": 188, "band_gap_eV": 4.22, "magnetic_order": "none"}, "notes_on_the_results": {"notes": ["The gap with spin–orbit coupling is HSE06's, less the 0.01 eV that the coupling takes from the gap in r²SCAN on this structure.", "The remaining notes are on the crystal's structure and ground state.", "Its volume ends 8% smaller than in the measured structure from which it began. The calculation leaves out thermal and zero-point expansion."]}, "run_times": {"this_property": ["HSE06 single point with band energies (56 atoms, 16 k-points, bands at 4 k-points): 68 s on 16 vCPUs (Intel Xeon).", "r²SCAN single point, 2 runs (56 atoms): 13 s (24 k-points) and 26 s (81 k-points) on 16 vCPUs (Intel Xeon).", "r²SCAN single point with band energies, 2 runs (56 atoms, 24 k-points): 20 s (bands at 16 k-points) and 49 s (bands at 62 k-points) on 16 vCPUs (Intel Xeon).", "r²SCAN+SOC single point with band energies (56 atoms, 24 k-points, with a search for the band edges over many further k-points): 2.0 min on 16 vCPUs (Intel Xeon).", "Together these used 79 vCPU-minutes.", "Of these, the runs added for a study of the band edges with spin–orbit coupling (methods run: r²SCAN, r²SCAN+SOC) used 61 vCPU-minutes.", "A calculation may also rest on runs that weren't added for it."]}}